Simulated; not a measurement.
{"formula": "Ni5SnTe2", "space_group": "I4/mmm", "property": "plasma frequency and Fermi velocity", "method": {"name": "r²SCAN+rVV10", "program": "The DFT code and BoltzTraP2 26.3.1", "known_error": "In our tests on 28 metals, its plasma frequencies missed the measured ones by 13% in the median and were mostly too high, most of all in the magnets Fe and FeSn, at 1.7 and 2.6 times the measured."}, "notes": ["BoltzTraP2 interpolated the bands from 157 irreducible k-points. The sums over the Fermi surface are at 300 K, without spin–orbit coupling. The plasma frequency is Drude's, unscreened. All electrons are taken to have one mean free path λ, which isn't calculated. Correlations that make electrons heavier are left out.", "These are the figures of the magnetic order that is given, and can change much with that order."], "caution": "The crystal's structure or ground state is in some doubt; see the notes after the results.", "structure": {"cell": {"a": 3.725, "c": 19.387}, "sites": [["Ni", "2a", 0, 0, 0], ["Ni", "8g", 0, 0.5, 0.0928], ["Sn", "2b", 0, 0, 0.5], ["Te", "4e", 0, 0, 0.1773]], "relaxed_in": "r²SCAN+rVV10", "starting_structure": "a calculated one from the Alexandria database"}, "values": {"plasma_frequency_eV": 3.11, "rms_fermi_velocity_1e5_m_per_s": 3.84, "resistivity_times_mean_free_path_1e-16_ohm_m2": 20.9, "lowest_plasma_frequency_eV": 1.01, "highest_plasma_frequency_eV": 3.74, "resistivity_times_mean_free_path_along_best_axis_1e-16_ohm_m2": 14.5, "resistivity_times_mean_free_path_along_worst_axis_1e-16_ohm_m2": 172}, "ground_state": {"method": "r²SCAN+rVV10", "program": "dft", "energy_above_hull_meV_per_atom": 0, "magnetic_order": "antiferromagnetic", "kind_of_order_is_decided_in_this_method": false}, "notes_on_the_results": {"notes": ["The plasma frequency is 3.74 eV in the ab plane and 1.01 along c, with a root mean square of 3.11. On their own k-mesh, these sums have 0.42 states per eV and atom at the Fermi level.", "The resistivity times λ is 14.5 × 10⁻¹⁶ Ω m² in the ab plane and 172 along c, with a harmonic mean of 20.9.", "The remaining notes are on the crystal's structure and ground state.", "The magnetic order is undecided, since the lowest states are too close to rank with confidence. Only some starts reach its moments, and DFT often gives such a metal moments that the real one lacks, so this one's may not be real."]}, "run_times": {"this_property": ["r²SCAN+rVV10 single point with band energies, 3 runs (8 atoms, 675 k-points, spin-polarised): from 20 s (bands at 72 k-points) to 83 s (bands at 320 k-points) on 16 vCPUs (AMD EPYC), summing to 2.3 min.", "BoltzTraP2, band interpolation and Boltzmann transport, 2 runs (8 atoms): 6 s (12 bands, 72 irreducible k-points) and 7 s (14 bands, 157 irreducible k-points) on 4 vCPUs (AMD EPYC).", "Together these used 37 vCPU-minutes."]}}